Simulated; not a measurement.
{"formula": "NiMnF6", "space_group": "R-3", "property": "core-level binding energy in X-ray photoemission", "of": {"line": "F 1s"}, "method": {"name": "r²SCAN+U (U = 2.4 eV on Ni and 1.7 eV on Mn) without the valence electrons' spin–orbit coupling, with a core electron taken out of one atom in a supercell of 64 atoms, and the valence electrons relaxed (ΔSCF)", "program": "dft", "known_error": "We have set no line with a U against a measurement. Without one, r²SCAN's own energies in crystals with a gap were usually too high, by up to 1.3 eV for a 1s line and 3.8 for others."}, "notes": ["The spins were started in the crystal's ferromagnetic order.", "Counted from the valence band's top, an energy tells as much of that top as of the atom's charge, and a spectrum that is counted from the Fermi level would lie higher.", "The energies are the calculation's own, with no measured line to set their scale. In the supercell, the DFT code's search for a lower state of the electrons was off. Satellites, vibrations and surfaces are left out.", "The remaining notes are on the crystal's structure and ground state.", "In our tests on five chlorides and bromides, the gap in r²SCAN with a U was up to 1.5 eV too narrow. We have tested no fluoride, whose gap may be several eV too narrow.", "r²SCAN+U can choose the wrong magnetic order, or give one to a crystal that really has none."], "values": {"binding_energy_from_the_valence_band_top_eV": 681.79, "counted_from": "the valence band's top"}, "structure": {"cell": {"a": 4.906, "c": 13.204}, "sites": [["Ni", "3a", 0, 0, 0], ["Mn", "3b", 0, 0, 0.5], ["F", "18f", 0.0184, 0.3796, 0.2461]], "relaxed_in": "r²SCAN+U (U = 2.4 eV on Ni and 1.7 eV on Mn)", "starting_structure": "a calculated one from the Materials Cloud three-dimensional crystals database, as copied in the data set Massive Atomic Diversity"}, "ground_state": {"method": "r²SCAN+U", "program": "dft", "energy_above_hull_meV_per_atom": 0, "magnetic_order": "ferromagnetic"}, "notes_on_the_results": {"notes": ["The same calculation in plain r²SCAN gives 682.62 eV.", "The hole leaves the supercell charged. The DFT code adds 0.71 eV for its periodic images, with the electrons' permittivity of 3.2 to 3.3 that it gives in PBEsol+U."]}, "run_times": {"this_property": ["r²SCAN+U single point (8 atoms, 72 k-points, spin-polarised): 4 s on 4 vCPUs (AMD EPYC).", "PBEsol+U DFPT permittivity and Born charges with their ground state (8 atoms, 6×6×6 k-mesh, spin-polarised): 40 s on 16 vCPUs (AMD EPYC).", "pydefect, image-charge correction: 1 s on 4 vCPUs (AMD EPYC).", "r²SCAN+U ΔSCF core-level binding energy from a ground state and a core-hole run (64 atoms, 9 k-points, spin-polarised): 3.2 min on 16 vCPUs (AMD EPYC).", "r²SCAN single point (8 atoms, 72 k-points, spin-polarised): 4 s on 4 vCPUs (AMD EPYC).", "r²SCAN ΔSCF core-level binding energy from a ground state and a core-hole run (64 atoms, 9 k-points, spin-polarised): 3.1 min on 16 vCPUs (AMD EPYC).", "Together these used 1.9 vCPU-hours."]}}